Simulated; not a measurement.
{"formula": "Sc4Pd5Al", "space_group": "P4/mmm", "property": "electric field gradients and quadrupole couplings", "method": {"name": "r²SCAN", "program": "our DFT code", "known_error": "In our tests on 74 crystals, 83 quadrupole couplings of various elements lay typically 10% from the measured ones, and within 25% four times in five, though small ones can be far off."}, "notes": ["The gradients are for atoms at rest. Vzz is the tensor's principal value of largest size. A coupling is the size of eQVzz/h, for the isotope's tabulated quadrupole moment Q (Stone, IAEA, INDC(NDS)-0833, 2021). A site's number counts its element's sites in the structure's order."], "caution": "Some of these results are doubtful; see the notes after them.", "structure": {"cell": {"a": 3.248, "c": 16.252}, "sites": [["Sc", "2g", 0, 0, 0.1033], ["Sc", "2g", 0, 0, 0.3091], ["Pd", "1c", 0.5, 0.5, 0], ["Pd", "2h", 0.5, 0.5, 0.2086], ["Pd", "2h", 0.5, 0.5, 0.4129], ["Al", "1b", 0, 0, 0.5]], "relaxed_in": "r²SCAN", "starting_structure": "a calculated one from the Alexandria database"}, "values": {"sites": {"Sc1": {"Vzz_1e21_V_per_m2": -0.66, "asymmetry": 0.0, "isotope": "45Sc", "quadrupole_coupling_size_MHz": 3.53, "highest_NQR_line_MHz": 0.757}, "Sc2": {"Vzz_1e21_V_per_m2": 0.04}, "Pd1": {"Vzz_1e21_V_per_m2": 1.35, "asymmetry": 0.0, "isotope": "105Pd", "quadrupole_coupling_size_MHz": 21.6, "highest_NQR_line_MHz": 6.48}, "Pd2": {"Vzz_1e21_V_per_m2": 0.3, "asymmetry": 0.0, "isotope": "105Pd", "quadrupole_coupling_size_MHz": 4.85, "highest_NQR_line_MHz": 1.46}, "Pd3": {"Vzz_1e21_V_per_m2": -3.31, "asymmetry": 0.0, "isotope": "105Pd", "quadrupole_coupling_size_MHz": 52.9, "highest_NQR_line_MHz": 15.9}, "Al": {"Vzz_1e21_V_per_m2": -0.62, "asymmetry": 0.0, "Vzz_axis": "along c", "isotope": "27Al", "quadrupole_coupling_size_MHz": 2.2, "highest_NQR_line_MHz": 0.661}}}, "ground_state": {"method": "r²SCAN", "program": "our DFT code", "energy_above_hull_meV_per_atom": 37, "magnetic_order": "none"}, "notes_on_the_results": {"notes": ["By Löwdin's projections, Al's p orbital along the axis of Vzz holds 0.87 electrons, and the two across it 0.75 each on average. These counts move charge from anions to cations, so they compare only between sites with like neighbours, and to about 0.03 electron. In our tests an imbalance of under 0.2 electron followed the gradient poorly.", "The gradient at Pd1, Pd2 and Pd3 is what is left of large parts that cancel. In our repeats of gradients over 0.3 × 10²¹ V/m² that passed our other checks, our DFT code's and VASP's sizes differed by over a quarter at 3 of 36 sites of Pd and 12 of 55 of Pt.", "At Sc1, Sc2, Pd1, Pd2 and Pd3, a coarser mesh of k-points may change the gradient by up to a quarter, or by 0.04 × 10²¹ V/m² where it is small.", "At Sc2 the asymmetry comes out as 0.00, and 45Sc's coupling and highest NQR line as 0.195 and 0.042 MHz. Only Vzz is given as a value, and it shows only that the gradient is near zero, since in a metal so small a one may be mostly the k-mesh's noise."]}, "run_times": {"this_property": ["Our DFT code, r²SCAN single point with electric field gradients, 2 runs (10 atoms): 11 s (1,176 k-points) and 15 s (2,352 k-points) on 16 vCPUs (AMD EPYC).", "Our DFT code, r²SCAN single point (10 atoms, 484 k-points): 23 s on 4 vCPUs (AMD EPYC).", "Together these used 8.5 vCPU-minutes."]}}